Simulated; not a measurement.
{"formula": "La8In", "space_group": "C2/m", "property": "relaxed structure and formation energy", "method": {"name": "r²SCAN", "program": "dft", "known_error": "On alloys and other crystals with few anions or none in our tests, it missed measured formation enthalpies by 0.05 eV per atom and volumes by 1.5% on average. Its competing phases and elements may have used any of our builds. Put on one zero, their energies agreed within 0.13 meV per atom in nine of ten, but about one magnetic run in fifty ended in another state."}, "notes": ["The hull is built from a list of measured and predicted phases of these elements, in the same method. Most of those were relaxed by a learned potential and then loosely by DFT, which in a few left the potential's cell as it was.", "The states at the Fermi level are averaged over about 0.1 eV.", "A label such as La1 counts that element's sites, in the structure's order.", "The formation energy is relative to double hcp La and tetragonal In.", "Our list of phases has no other structure of this formula, so none was compared."], "values": {"formation_energy_eV_per_atom": -0.139, "energy_above_hull_meV_per_atom": 35, "cohesive_energy_eV_per_atom": 3.9, "band_gap_eV": 0.0, "states_at_fermi_level_per_eV_per_atom": 1.32, "unenhanced_sommerfeld_coefficient_mJ_per_K2_per_mol_of_atoms": 3.12, "density_g_per_cm3": 6.47, "volume_Å3_per_atom": 34.96, "magnetic_order": "none", "dimensions_of_bonding": 3, "is_polar": false, "nearest_neighbours_Å": {"La–La": 3.34, "La–In": 3.48}, "neighbours": {"La1": "9 La at 3.58 to 3.71 Å and 3 In (2 at 3.65 and 1 at 3.68 Å) [cuboctahedron]", "La2": "11 La at 3.37 to 3.83 Å and 1 In at 3.48 Å [anticuboctahedron]", "La3": "11 La at 3.34 to 3.93 Å and 1 In at 3.52 Å [anticuboctahedron]", "In": "12 La at 3.48 to 3.68 Å [cuboctahedron]"}, "lowest_mixture_of_other_formulas": [{"formula": "La", "share_of_atoms": 0.556}, {"formula": "La3In", "space_group": "P6_3/mmc", "share_of_atoms": 0.444, "formation_energy_eV_per_atom": -0.392, "structure_is_by_analogy": true}], "energy_above_that_mixture_meV_per_atom": 35}, "structure": {"cell": {"a": 6.374, "b": 10.94, "c": 9.3, "beta": 103.97}, "sites": [["La", "4g", 0, 0.3366, 0], ["La", "4i", 0.1951, 0, 0.6811], ["La", "8j", 0.2332, 0.3476, 0.6743], ["In", "2a", 0, 0, 0]], "relaxed_in": "r²SCAN", "before_relaxation": {"source": "a calculated one from the Alexandria database", "space_group": "C2/m", "cell": {"a": 6.314, "b": 10.921, "c": 9.286, "beta": 103.27}, "sites": [["La", "4g", 0, 0.3342, 0], ["La", "4i", 0.2034, 0, 0.6779], ["La", "8j", 0.2343, 0.3445, 0.6742], ["In", "2a", 0, 0, 0]]}}, "notes_on_the_results": {"notes": ["DFT reaches this structure both by itself and after a learned potential has taken the relaxation's first steps. No distortion of lower symmetry was looked for, except any that an order of spins or orbitals brings, so the crystal may be unstable against one.", "The La₃In in the mixture lies 6 meV per atom below a measured form, which is in space group Pm-3m (COD 1538828).", "No lower state came from starting with parallel or opposed spins."]}, "run_times": {"relaxation_and_ground_state": ["The learned potential PET-MAD, first guess at the structure, which DFT may not use (9 atoms): 12 s on 4 vCPUs (AMD EPYC).", "r²SCAN single point, 5 runs (9 atoms): from 16 s (128 k-points, light settings) to 80 s (30 k-points, spin-polarised) on 4 vCPUs (AMD EPYC), summing to 2.8 min.", "r²SCAN single point, 15 runs: from 13 s to 48 s (both of those: 9 atoms, 135 k-points, spin-polarised, light settings) on 16 vCPUs, summing to 6.4 min.", "r²SCAN relaxation, 2 runs (9 atoms): 11 s (63 k-points, 3 steps) and 22 s (120 k-points, 8 steps) on 16 vCPUs (AMD EPYC).", "r²SCAN single point with band energies (9 atoms, 144 k-points, bands at 209 k-points): 26 s on 16 vCPUs (AMD EPYC).", "Together these used 2.2 vCPU-hours."]}}